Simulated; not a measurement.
{"formula": "VAl28", "space_group": "I-43m", "property": "Bader charges", "method": {"name": "r²SCAN, with Bader's analysis of the density", "program": "our DFT code", "known_error": "In our tests on over 100 crystals, our DFT code's and VASP's mean charges of an element differed by 0.01 e in the median, and by about 0.3 e at most, in perchlorates, where our DFT code's match a calculation with all the electrons."}, "notes": ["Sites are numbered by element in the order of the structure's list, and are given only where an element's atoms differ by 0.05 e or more.", "A Bader charge is not an oxidation state: in a salt it's usually smaller, and in an alloy it also counts how the atoms share the space.", "Our own script averages the atoms' charges, and gives any maximum of the density on a bond between two like atoms of a non-metal or metalloid to those atoms.", "Electrons between the atoms, as in an electride, count as an atom's unless the density has a maximum there.", "The remaining notes are on the crystal's structure and ground state.", "r²SCAN can give a metal moments that are too large, or that the real one lacks, and can choose the wrong order."], "structure": {"cell": {"a": 9.804}, "sites": [["V", "2a", 0, 0, 0], ["Al", "8c", 0.169, 0.169, 0.169], ["Al", "24g", 0.0931, 0.0931, 0.7165], ["Al", "24g", 0.1389, 0.1389, 0.4502]], "relaxed_in": "r²SCAN", "starting_structure": "a calculated one from the Open Quantum Materials Database"}, "values": {"mean_charges_e": {"V": 0.61, "Al": -0.02}, "charges_of_unlike_sites_e": {"Al1": 0.23, "Al2": -0.19, "Al3": 0.06}, "mean_basin_volumes_Å3": {"V": 14.2, "Al": 16.3}}, "ground_state": {"method": "r²SCAN", "program": "our DFT code", "energy_above_hull_meV_per_atom": 103, "magnetic_order": "antiferromagnetic"}, "run_times": {"this_property": ["Our DFT code, r²SCAN single point with Bader charges (58 atoms, 5×5×5 k-mesh, spin-polarised): 45 s on 16 vCPUs (AMD EPYC)."]}}